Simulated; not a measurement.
{"formula": "SrMg14FeO16", "space_group": "Pmmm", "property": "Bader charges", "method": {"name": "r²SCAN+U (U = 2.5 eV on Fe), with Bader's analysis of the density", "program": "our DFT code", "known_error": "In our tests on over 100 crystals, our DFT code's and VASP's mean charges of an element differed by 0.01 e in the median, and by about 0.3 e at most, in perchlorates, where our DFT code's match a calculation with all the electrons."}, "notes": ["Sites are numbered by element in the order of the structure's list, and are given only where an element's atoms differ by 0.05 e or more.", "A Bader charge is not an oxidation state: in a salt it's usually smaller, and in an alloy it also counts how the atoms share the space.", "Our own script averages the atoms' charges, and gives any maximum of the density on a bond between two like atoms of a non-metal or metalloid to those atoms.", "The remaining notes are on the crystal's structure and ground state.", "In our tests on oxides, the gap in r²SCAN with a U missed measured ones by 0.5 eV on average, and was about as often too wide as too narrow.", "r²SCAN+U can choose the wrong magnetic order, or give one to a crystal that really has none."], "caution": "The crystal's structure or ground state is in some doubt; see the notes after the results.", "values": {"mean_charges_e": {"Sr": 1.47, "Mg": 1.74, "Fe": 1.38, "O": -1.7}, "charges_of_unlike_sites_e": {"O1": -1.63, "O2": -1.74, "O3": -1.65, "O4": -1.74, "O5": -1.62, "O6": -1.74, "O7": -1.7, "O8": -1.7, "O9": -1.75}, "mean_basin_volumes_Å3": {"Sr": 12.9, "Mg": 4.7, "Fe": 9.0, "O": 14.5}}, "structure": {"cell": {"a": 4.359, "b": 8.539, "c": 8.596}, "sites": [["Sr", "1a", 0, 0, 0], ["Mg", "1c", 0, 0, 0.5], ["Mg", "1g", 0, 0.5, 0.5], ["Mg", "2o", 0.5, 0.2597, 0], ["Mg", "2p", 0.5, 0.2519, 0.5], ["Mg", "2s", 0.5, 0, 0.26], ["Mg", "2t", 0.5, 0.5, 0.2507], ["Mg", "4u", 0, 0.2559, 0.2578], ["Fe", "1e", 0, 0.5, 0], ["O", "1b", 0.5, 0, 0], ["O", "1d", 0.5, 0, 0.5], ["O", "1f", 0.5, 0.5, 0], ["O", "1h", 0.5, 0.5, 0.5], ["O", "2m", 0, 0.2704, 0], ["O", "2n", 0, 0.2528, 0.5], ["O", "2q", 0, 0, 0.2717], ["O", "2r", 0, 0.5, 0.2621], ["O", "4v", 0.5, 0.2501, 0.2496]], "relaxed_in": "r²SCAN+U (U = 2.5 eV on Fe)", "starting_structure": "a calculated one from the Materials Project"}, "ground_state": {"method": "r²SCAN+U", "program": "our DFT code", "energy_above_hull_meV_per_atom": 110, "magnetic_order": "antiferromagnetic"}, "notes_on_the_results": {"notes": ["The remaining notes are on the crystal's structure and ground state.", "The lowest calculated mixture of competing phases rests on the fitted energy of Fe, with which that metal's compounds are usually off by 0.1 eV for each of its atoms, and seldom by over 0.3. Alloys and other metal-rich compounds of Fe are left out in r²SCAN+U, and one of them might lower the mixture."]}, "run_times": {"this_property": ["Our DFT code, r²SCAN+U single point with Bader charges (64 atoms, 81 k-points, spin-polarised): 69 s on 16 vCPUs (AMD EPYC)."]}}